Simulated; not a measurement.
{"formula": "RbLiYI5", "space_group": "C2/c", "property": "Bader charges", "method": {"name": "r²SCAN+rVV10, with Bader's analysis of the density", "program": "our DFT code", "known_error": "In our tests on over 100 crystals, our DFT code's and VASP's mean charges of an element differed by 0.01 e in the median, and by about 0.3 e at most, in perchlorates, where our DFT code's match a calculation with all the electrons."}, "notes": ["Sites are numbered by element in the order of the structure's list, and are given only where an element's atoms differ by 0.05 e or more.", "A Bader charge is not an oxidation state: in a salt it's usually smaller, and in an alloy it also counts how the atoms share the space.", "Our own script averages the atoms' charges, and gives any maximum of the density on a bond between two like atoms of a non-metal or metalloid to those atoms.", "The values leave out spin–orbit coupling.", "The remaining notes are on the crystal's structure and ground state.", "The gap of a halide in r²SCAN+rVV10 is typically 25 to 35% too narrow, by our tests.", "With spin–orbit coupling a gap in r²SCAN+rVV10 is usually too narrow, so it needn't be nearer the real one than the gap without."], "values": {"mean_charges_e": {"Rb": 0.85, "Li": 0.89, "Y": 1.99, "I": -0.75}, "charges_of_unlike_sites_e": {"I1": -0.7, "I2": -0.75, "I3": -0.76}, "mean_basin_volumes_Å3": {"Rb": 31.4, "Li": 4.2, "Y": 15.9, "I": 55.9}}, "structure": {"cell": {"a": 9.769, "b": 13.352, "c": 11.028, "beta": 110.32}, "sites": [["Rb", "4e", 0, 0.3668, 0.25], ["Li", "4e", 0, 0.6859, 0.25], ["Y", "4a", 0, 0, 0], ["I", "4e", 0, 0.092, 0.25], ["I", "8f", 0.1243, 0.199, 0.6148], ["I", "8f", 0.193, 0.4241, 0.9553]], "relaxed_in": "r²SCAN+rVV10", "starting_structure": "a calculated one from the Alexandria database"}, "ground_state": {"method": "r²SCAN+rVV10", "program": "our DFT code", "energy_above_hull_meV_per_atom": 38, "magnetic_order": "none"}, "run_times": {"this_property": ["Our DFT code, r²SCAN+rVV10 single point with Bader charges (16 atoms, 63 k-points): 19 s on 16 vCPUs (Intel Xeon)."]}}